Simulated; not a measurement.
{"series": "Ions by the loss of CO from MCp(CO)(CNMe), in the gas", "what_changes": "the central atom, M", "about": "These values are gathered from the members' own records, and the series may have further members that aren't given here. A pair of members is compared in the methods that have both. The methods disagree on it if two put it in opposite orders, each by more than any stated margin, and it's otherwise too close to tell if one is within that margin. Signs are counted likewise. A percentage is null where the mean size is within the margin. Agreement between methods doesn't show that they're right.", "quantities": [{"quantity": "the threshold at 0 K of dissociative ionisation, in eV", "methods_and_checks": ["A threshold is the least energy that an electron has to bring for the parts at rest, with no barrier or resonance calculated, and a negative one means that the step gives out energy. Single points in PySCF, in a triple-zeta basis with diffuse functions (quadruple zeta for CCSD(T)), on ωB97X-D3(BJ) structures, with a shared spin–orbit shift and, unless the value is vertical, zero-point energy. A member may never have been made. Each ion has the lowest form that any start reached. Other isomers weren't searched for, and may lie lower. The check that follows covers only the members that are marked as within it. On 16 measured thresholds of dissociative ionisation (of halomethanes, three hydrides and three carbonyls), ωB97M-V is off by a mean of 0.25 eV (2.1%), which passes the limit of 3% that was set beforehand, as do its trends."], "members": [{"member": "e⁻ + MnCp(CO)(CNMe) → MnCp(CNMe)⁺ + CO + 2 e⁻", "note": "The methods disagree on the spin of MnCp(CO)(CNMe): the singlet is lower in B2GP-PLYP-D3(BJ), by up to 0.10 eV. The relaxed MnCp(CO)(CNMe) is taken as the triplet in every method. In the reference determinant of B2GP-PLYP-D3(BJ), MnCp(CO)(CNMe) is a mixture of spins (⟨S²⟩ is 2.58, against 2.00 for a pure triplet), which makes B2GP-PLYP-D3(BJ) less sure.", "ωB97M-V": 5.84, "PBE0-D3(BJ)": 6.07, "r²SCAN-D4": 6.88, "B2GP-PLYP-D3(BJ)": 5.77}, {"member": "e⁻ + CoCp(CO)(CNMe) → CoCp(CNMe)⁺ + CO + 2 e⁻", "note": "ωB97M-V lies 0.32 eV outside the other functionals' range for this value, so the main value is unsure. In smaller compounds of transition metals where it did so, CCSD(T) usually lay towards the others. The double hybrid lies 0.61 eV outside the other functionals' range for this value. Either side may be wrong, as where one determinant describes a species badly.", "ωB97M-V": 7.08, "PBE0-D3(BJ)": 7.4, "r²SCAN-D4": 8.34, "B2GP-PLYP-D3(BJ)": 8.95}, {"member": "e⁻ + RhCp(CO)(CNMe) → RhCp(CNMe)⁺ + CO + 2 e⁻", "note": "ωB97M-V lies 0.34 eV outside the other functionals' range for this value, so the main value is unsure. In smaller compounds of transition metals where it did so, CCSD(T) usually lay towards the others.", "ωB97M-V": 8.01, "PBE0-D3(BJ)": 8.35, "r²SCAN-D4": 8.59, "B2GP-PLYP-D3(BJ)": 8.57}, {"member": "e⁻ + IrCp(CO)(CNMe) → IrCp(CNMe)⁺ + CO + 2 e⁻", "note": "ωB97M-V lies 0.37 eV outside the other functionals' range for this value, so the main value is unsure. In smaller compounds of transition metals where it did so, CCSD(T) usually lay towards the others.", "ωB97M-V": 8.78, "PBE0-D3(BJ)": 9.15, "r²SCAN-D4": 9.33, "B2GP-PLYP-D3(BJ)": 9.26}], "agreement": {"margin": 0.05, "all methods": {"on_each_member's_sign": {"agree": 4, "disagree": 0}, "on_each_pair's_order": {"agree": 5, "disagree": 1}}, "PBE0-D3(BJ) against ωB97M-V": {"on_each_member's_sign": {"agree": 4, "disagree": 0}, "on_each_pair's_order": {"agree": 6, "disagree": 0}, "mean_difference": 0.315, "mean_absolute_difference_as_percent_of_the_mean_size": 4.2, "mean_absolute_difference_in_changes_between_members_as_percent_of_their_mean_size": 4.5}, "r²SCAN-D4 against ωB97M-V": {"on_each_member's_sign": {"agree": 4, "disagree": 0}, "on_each_pair's_order": {"agree": 6, "disagree": 0}, "mean_difference": 0.858, "mean_absolute_difference_as_percent_of_the_mean_size": 11.5, "mean_absolute_difference_in_changes_between_members_as_percent_of_their_mean_size": 26.6}, "B2GP-PLYP-D3(BJ) against ωB97M-V": {"on_each_member's_sign": {"agree": 4, "disagree": 0}, "on_each_pair's_order": {"agree": 5, "disagree": 1}, "mean_difference": 0.71, "mean_absolute_difference_as_percent_of_the_mean_size": 10.0, "mean_absolute_difference_in_changes_between_members_as_percent_of_their_mean_size": 60.5}}}, {"quantity": "the threshold at 0 K of dissociative attachment, with the electron on what remains, in eV", "methods_and_checks": ["A threshold is the least energy that an electron has to bring for the parts at rest, with no barrier or resonance calculated, and a negative one means that the step gives out energy. Single points in PySCF, in a triple-zeta basis with diffuse functions (quadruple zeta for CCSD(T)), on ωB97X-D3(BJ) structures, with a shared spin–orbit shift and, unless the value is vertical, zero-point energy. A member may never have been made. Each ion has the lowest form that any start reached. Other isomers weren't searched for, and may lie lower. Thresholds of attachment aren't checked against measurements."], "members": [{"member": "e⁻ + MnCp(CO)(CNMe) → MnCp(CNMe)⁻ + CO", "note": "The methods disagree on the spin of MnCp(CO)(CNMe): the singlet is lower in B2GP-PLYP-D3(BJ), by up to 0.10 eV. The relaxed MnCp(CO)(CNMe) is taken as the triplet in every method. ωB97M-V lies 0.36 eV outside the other functionals' range for this value, so the main value is unsure. In smaller compounds of transition metals where it did so, CCSD(T) usually lay towards the others. Its own record has more doubts.", "ωB97M-V": 0.35, "PBE0-D3(BJ)": 0.71, "r²SCAN-D4": 1.25, "B2GP-PLYP-D3(BJ)": 1.0}, {"member": "e⁻ + CoCp(CO)(CNMe) → CoCp(CNMe)⁻ + CO", "note": "The double hybrid lies 0.84 eV outside the other functionals' range for this value. Either side may be wrong, as where one determinant describes a species badly. In ωB97M-V, CoCp(CNMe)⁻ is a mixture of spins (⟨S²⟩ is 1.29, against 0.75 for a pure doublet), and no energy is corrected for that.", "ωB97M-V": 0.6, "PBE0-D3(BJ)": 0.86, "r²SCAN-D4": 1.24, "B2GP-PLYP-D3(BJ)": 2.08}, {"member": "e⁻ + RhCp(CO)(CNMe) → RhCp(CNMe)⁻ + CO", "note": "In the reference determinant of B2GP-PLYP-D3(BJ), RhCp(CNMe)⁻ is a mixture of spins (⟨S²⟩ is 0.94, against 0.75 for a pure doublet), which makes B2GP-PLYP-D3(BJ) less sure.", "ωB97M-V": 1.14, "PBE0-D3(BJ)": 1.37, "r²SCAN-D4": 1.34, "B2GP-PLYP-D3(BJ)": 1.55}, {"member": "e⁻ + IrCp(CO)(CNMe) → IrCp(CNMe)⁻ + CO", "ωB97M-V": 1.54, "PBE0-D3(BJ)": 1.79, "r²SCAN-D4": 1.71, "B2GP-PLYP-D3(BJ)": 1.7}], "agreement": {"margin": 0.05, "all methods": {"on_each_member's_sign": {"agree": 4, "disagree": 0}, "on_each_pair's_order": {"agree": 3, "disagree": 2, "too_close_to_tell": 1}}, "PBE0-D3(BJ) against ωB97M-V": {"on_each_member's_sign": {"agree": 4, "disagree": 0}, "on_each_pair's_order": {"agree": 6, "disagree": 0}, "mean_difference": 0.275, "mean_absolute_difference_as_percent_of_the_mean_size": 30.3, "mean_absolute_difference_in_changes_between_members_as_percent_of_their_mean_size": 9.7}, "r²SCAN-D4 against ωB97M-V": {"on_each_member's_sign": {"agree": 4, "disagree": 0}, "on_each_pair's_order": {"agree": 5, "disagree": 0, "too_close_to_tell": 1}, "mean_difference": 0.478, "mean_absolute_difference_as_percent_of_the_mean_size": 52.6, "mean_absolute_difference_in_changes_between_members_as_percent_of_their_mean_size": 64.0}, "B2GP-PLYP-D3(BJ) against ωB97M-V": {"on_each_member's_sign": {"agree": 4, "disagree": 0}, "on_each_pair's_order": {"agree": 4, "disagree": 2}, "mean_difference": 0.675, "mean_absolute_difference_as_percent_of_the_mean_size": 74.4, "mean_absolute_difference_in_changes_between_members_as_percent_of_their_mean_size": 102.2}}}]}